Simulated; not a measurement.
{"formula": "Rb3K3MgCl8", "space_group": "R-3m", "property": "refractive index and optical absorption", "method": {"name": "r²SCAN+rVV10 by independent particles, moved to HSE06's gap, without excitons, local fields, phonons or spin–orbit coupling", "program": "dft", "known_error": "In our tests on 54 crystals with direct gaps over 1.2 eV, it missed the refractive index measured below the gap by 3% on average, while Abbe numbers were about a quarter too high, and absorption near the edge was often only half the measured."}, "notes": ["The onsets rest on HSE06's gap, which is too narrow in such halides, and leave out excitons, which lower a real edge and so take back part of that error. In our tests on five, that gap lay from 1.5 eV under the measured edge of absorption to 0.3 above it.", "The remaining notes are on the crystal's structure and ground state.", "The gap of a halide in r²SCAN+rVV10 is typically 25 to 35% too narrow, by our tests."], "values": {"refractive_index_at_long_wavelengths": 1.53, "electronic_permittivity": 2.35, "refractive_index_at_589_nm": 1.55, "birefringence_at_long_wavelengths": 0.004, "birefringence_at_589_nm": 0.004, "abbe_number": 51, "onset_of_direct_absorption_at_1_per_μm_eV": 6.16, "onset_above_band_gap_eV": 0.07, "onset_of_direct_absorption_at_10_per_μm_eV": 7.61, "direct_absorption_at_589_nm_per_μm": 0, "efficiency_of_an_ideal_solar_cell_0.5_μm_thick_by_direct_absorption_percent": 0.0}, "structure": {"cell": {"a": 8.772, "c": 22.291}, "sites": [["Rb", "9d", 0.5, 0, 0.5], ["K", "9e", 0.5, 0, 0], ["Mg", "3a", 0, 0, 0], ["Cl", "6c", 0, 0, 0.2549], ["Cl", "18h", 0.1383, 0.8617, 0.0656]], "relaxed_in": "r²SCAN+rVV10", "starting_structure": "a calculated one from the Alexandria database"}, "ground_state": {"method": "r²SCAN+rVV10", "program": "dft", "energy_above_hull_meV_per_atom": 41, "magnetic_order": "none"}, "notes_on_the_results": {"notes": ["Every transition is moved up by 0.80 eV, which makes the least direct gap 6.15 eV, as in HSE06. The band gap in HSE06 is 6.09 eV, and without phonons nothing is absorbed between the two.", "The transition across r²SCAN+rVV10's least direct gap, at Γ, is allowed: its Kane energy 2|p|²/m is 4.32 eV, as a mean over polarisations (4.1 across c and 4.7 along c). That is summed over the 3 transitions within about 0.03 eV of the lowest.", "The polarisations' onsets lie close together: their spread, from where one reaches 1 per μm to where all do, is 0.01 eV.", "Up to 13 eV, the mean ε₂, smoothed by 0.1 eV, has peaks of 3.1 at 9.7 eV, 3.7 at 11.4 eV and 2.9 at 12.7 eV."]}, "run_times": {"this_property": ["HSE06 single point with band energies (15 atoms, 16 k-points, bands at 2 k-points): 12 s on 16 vCPUs (AMD EPYC).", "r²SCAN+rVV10 single point with independent-particle optics (15 atoms, 50 k-points, 146 bands, k·p interpolation between the k-points): 50 s on 4 vCPUs (Intel Xeon).", "r²SCAN+rVV10 single point with independent-particle optics (15 atoms, 50 k-points, 1 k-point for the optics, 47 empty bands): 24 s on 4 vCPUs (AMD EPYC).", "Together these used 8.1 vCPU-minutes."]}}